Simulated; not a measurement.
{"formula": "RbTiSnCl6", "space_group": "C2", "property": "magnetic ground state among collinear orders", "method": {"name": "r²SCAN+U+rVV10 (U = 1.4 eV on Ti)", "program": "dft", "known_error": "On oxides and halides with a U in our tests, it told rightly whether a magnet has a net moment or is an antiferromagnet in 158 of 184, missed measured ordered moments by 0.3 μB on average, and gave an order to 10 of 11 that really have none. Its competing phases and elements may have used any of our builds. Put on one zero, their energies agreed within 0.13 meV per atom in nine of ten, but about one magnetic run in fifty ended in another state."}, "notes": ["The moments are spins alone, and a site's is that within a sphere whose radius is about 0.4 of its atom's shortest bond.", "The values with spin–orbit coupling rest on a further run, with no atom moved and the spins started along c. All the others leave it out.", "In our tests on five chlorides and bromides, the gap in r²SCAN with a U was up to 1.5 eV too narrow.", "A U can give moments to a compound with one d electron that really has none, as it does the metal SrVO₃, and VO₂, whose ions really pair.", "With a U, an order of the d orbitals can distort a crystal far more than it really does."], "caution": "Some of these results are doubtful; see the notes after them.", "values": {"magnetic_order": "ferromagnetic", "kind_of_order_is_decided_in_this_method": false, "net_moment_μB_per_formula_unit": 1.0, "magnetisation_T": 0.043, "site_moments_μB": {"Ti": 0.83}, "with_spin_orbit": {"sizes_of_spin_moments_μB": {"Ti": 0.83}, "net_spin_moment_μB_per_formula_unit": 1.0}, "without_it_on_the_same_k_points": {"sizes_of_spin_moments_μB": {"Ti": 0.83}, "net_spin_moment_μB_per_formula_unit": 1.0}, "list_of_orders": [{"order": "parallel spins", "energy_meV_per_magnetic_atom": 0}, {"order": "spins opposed in all of the Ti–Ti pairs at 6.64 Å and none at 6.67 Å", "energy_meV_per_magnetic_atom": 0.1}, {"order": "spins opposed in none of the Ti–Ti pairs at 6.64 Å and half at 6.67 Å", "energy_meV_per_magnetic_atom": 0.2}, {"order": "spins opposed in all of the Ti–Ti pairs at 6.64 Å and half at 6.67 Å", "energy_meV_per_magnetic_atom": 0.3}]}, "structure": {"cell": {"a": 7.476, "b": 11.04, "c": 6.639, "beta": 92.71}, "sites": [["Rb", "2a", 0, 0, 0], ["Ti", "2b", 0, 0.3364, 0.5], ["Sn", "2b", 0, 0.6895, 0.5], ["Cl", "4c", 0.1457, 0.5022, 0.7008], ["Cl", "4c", 0.1793, 0.1888, 0.703], ["Cl", "4c", 0.2228, 0.3307, 0.2539]], "relaxed_in": "r²SCAN+U+rVV10 (U = 1.4 eV on Ti)", "starting_structure": "a calculated one from the Alexandria database"}, "ground_state": {"method": "r²SCAN+U+rVV10", "program": "dft", "energy_above_hull_meV_per_atom": 49}, "notes_on_the_results": {"notes": ["By their coarse meshes of k-points, the list's energies can be several meV off.", "The lowest orders that were compared lie within 1 meV per magnetic atom of each other, so in this method the crystal would order only below about 10 K, if at all, unless other pairs of spins couple more strongly.", "The crystal's relaxation moved far from the starting structure.", "The crystal's relaxation began in space group P312 with 9 atoms in the primitive cell, and didn't keep that symmetry.", "The magnetic order is undecided, since the lowest states are too close to rank with confidence. One of them has opposed spins and no net moment, and the values are for another.", "This is the lowest state found from 11 collinear starts. The list's distances and energies, per Ti, are from rougher runs with fewer k-points, on the structure relaxed from parallel spins. With the full k-points, and relaxed only where that promised a gain, the best other state lies 0.1 meV per Ti higher. In the rougher runs, an opposed order at +0.3 meV per Ti has a gap in r²SCAN+U+rVV10 that is 0.11 eV wider than parallel spins'. The list leaves out further states, from +0.5 up.", "The electrons with a U may settle in several states, and this is the lowest that a search found in this cell. The orbitals with a U have less symmetry than the starting structure, and the atoms were free to follow. A run that starts from free atoms' orbitals, with high parallel spins, ends instead in a metal. That lies 43 meV per atom above the lowest state that a search of the orbitals finds, with both on a starting guess that a learned potential had relaxed and DFT hadn't."]}}